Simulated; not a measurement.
{"formula": "C6H12Br2N4NiO2", "space_group": "P2_1/c", "property": "relaxed structure and formation energy", "method": {"name": "r²SCAN+rVV10", "program": "dft", "known_error": "On molecular and organic crystals with hydrogen in our tests, none with a Hubbard U, it put 14 formation energies 0.1 eV per atom below their measured enthalpies, and made volumes 5% too small, on average. Its competing phases and elements may have used any of our builds. Put on one zero, their energies agreed within 0.13 meV per atom in nine of ten, but about one magnetic run in fifty ended in another state."}, "notes": ["The hull is built from a list of measured and predicted phases of these elements, in the same method. Most of those were relaxed by a learned potential and then loosely by DFT, which in a few left the potential's cell as it was.", "In our tests the cohesive energies of 22 transition metals missed by 0.4 eV per atom on average, and a compound carries its elements' errors in proportion.", "The formation energy leaves out zero-point energy, which matters with so much hydrogen, and in our tests those of compounds rich in N–H bonds lay 0.06 to 0.19 eV per atom below their measured enthalpies.", "The cohesive energy is relative to free atoms, and not to free molecules.", "An organic compound can lie far above the hull and still keep, since its bonds change only over high barriers.", "The groups are judged by their atoms' distances, and leave out bonds to metals.", "A label such as C1 counts that element's sites, in the structure's order.", "Our list of phases has no other structure of this formula, so none was compared.", "Without a U, the gap in r²SCAN+rVV10 of a compound with moments on an open d shell can be several times too narrow.", "r²SCAN+rVV10 can choose the wrong magnetic order, or give one to a crystal that really has none."], "values": {"formation_energy_eV_per_atom": -0.382, "energy_above_hull_meV_per_atom": 145, "cohesive_energy_eV_per_atom": 4.35, "band_gap_eV": 2.55, "gap_is_direct": false, "least_direct_gap_eV": 2.59, "density_g_per_cm3": 2.2, "volume_Å3_per_atom": 10.91, "magnetic_order": "antiferromagnetic", "kind_of_order_is_decided_in_this_method": true, "net_moment_μB_per_formula_unit": 0.0, "covalent_groups_of_non_metals_per_formula_unit": {"C3H4N2": 2, "H2O": 2}, "dimensions_of_bonding": 0, "is_polar": false, "nearest_neighbours_Å": {"O–H": 0.98, "N–H": 1.02, "C–H": 1.08, "C–N": 1.32, "Ni–N": 2.03, "H–Br": 2.31}, "neighbours": {"Ni": "2 N at 2.03 Å, 2 O at 2.08 Å and 2 Br at 2.59 Å [NiN₂O₂Br₂ octahedron]", "C1 and C3": "1 H at 1.08 Å, 1 C at 1.37 Å and 1 N at 1.37 to 1.38 Å (C–C–N 106 to 109°)", "C2": "1 H at 1.08 Å and 2 N at 1.32 and 1.35 Å (N–C–N 110°)", "O": "2 H at 0.98 Å (105° apart) and 1 Ni at 2.08 Å", "N1": "2 C at 1.32 and 1.38 Å (106° apart) and 1 Ni at 2.03 Å", "N2": "1 H at 1.02 Å and 2 C at 1.35 and 1.37 Å (C–N–C 108°)", "H1 and H2": "1 O at 0.98 Å, facing 1 Br at 2.31 to 2.34 Å (O–H···Br 165 to 166°)", "H3, H4 and H6": "1 C at 1.08 Å", "H5": "1 N at 1.02 Å, facing 1 Br at 2.45 Å (N–H···Br 169°)", "Br": "2 H at 2.31 and 2.34 Å (bonded to other atoms) and 1 Ni at 2.59 Å"}, "lowest_mixture_of_other_formulas": [{"formula": "NH4Br", "space_group": "P-43m", "share_of_atoms": 0.444, "formation_energy_eV_per_atom": -0.6, "structure_is_from": "the Materials Project"}, {"formula": "NH4CH2O2N", "space_group": "Ibam", "share_of_atoms": 0.204, "formation_energy_eV_per_atom": -0.731, "structure_is_from": "the Materials Project"}, {"formula": "C", "share_of_atoms": 0.185}, {"formula": "C3H6N6", "space_group": "P2_1/c", "share_of_atoms": 0.093, "formation_energy_eV_per_atom": -0.23}, {"formula": "NiO", "space_group": "Fm-3m", "share_of_atoms": 0.074, "formation_energy_eV_per_atom": -1.214, "structure_is_from": "the Materials Project"}], "energy_above_that_mixture_meV_per_atom": 145}, "measured": ["Measured at 223 K: a = 7.800 Å, b = 9.366 Å, c = 8.474 Å and β = 96.11° (Zhang et al., Acta Crystallographica E, 2005; COD 2206164). The relaxed volume is 4.3% smaller. In the measured cell, the relaxed fractional coordinates put every atom but H within 0.14 Å of its measured place, and every H within 0.27 Å. A measured place of H is often rough, above all where it was found with X-rays, which hardly see H and put it too near the atom that it is bonded to.", "Measured: volume 11.40 Å³/atom (223 K, diffraction)."], "structure": {"cell": {"a": 7.644, "b": 9.387, "c": 8.252, "beta": 95.86}, "sites": [["Ni", "2a", 0, 0, 0], ["C", "4e", 0.3277, 0.0179, 0.2463], ["C", "4e", 0.356, 0.1403, 0.0287], ["C", "4e", 0.4945, 0.0715, 0.2625], ["O", "4e", 0.0891, 0.0241, 0.7718], ["N", "4e", 0.2424, 0.0612, 0.0996], ["N", "4e", 0.4905, 0.6493, 0.3762], ["H", "4e", 0.0355, 0.0999, 0.702], ["H", "4e", 0.0775, 0.5621, 0.205], ["H", "4e", 0.2643, 0.5495, 0.8285], ["H", "4e", 0.3322, 0.1902, 0.9109], ["H", "4e", 0.3784, 0.6959, 0.4079], ["H", "4e", 0.3976, 0.5608, 0.1437], ["Br", "4e", 0.1013, 0.7364, 0.0111]], "relaxed_in": "r²SCAN+rVV10", "before_relaxation": {"source": "a measured one from the Crystallography Open Database", "space_group": "P2_1/c", "cell": {"a": 7.8, "b": 9.366, "c": 8.474, "beta": 96.11}, "sites": [["Ni", "2a", 0, 0, 0], ["C", "4e", 0.3279, 0.0257, 0.238], ["C", "4e", 0.3497, 0.1427, 0.0235], ["C", "4e", 0.4902, 0.0805, 0.2499], ["O", "4e", 0.0811, 0.0241, 0.7741], ["N", "4e", 0.2405, 0.0657, 0.0952], ["N", "4e", 0.4985, 0.6547, 0.3858], ["H", "4e", 0.04, 0.084, 0.717], ["H", "4e", 0.08, 0.55, 0.225], ["H", "4e", 0.2825, 0.5308, 0.8153], ["H", "4e", 0.3251, 0.1838, 0.9224], ["H", "4e", 0.4089, 0.7019, 0.4101], ["H", "4e", 0.4232, 0.5693, 0.1651], ["Br", "4e", 0.1085, 0.7353, 0.0097]]}}, "notes_on_the_results": {"notes": ["DFT reaches this structure both by itself and after a learned potential has taken the relaxation's first steps. No distortion of lower symmetry was looked for, except any that an order of spins or orbitals brings, so the crystal may be unstable against one.", "The strongest bonds, judged by their lengths, form separate NiC₆O₂N₄H₁₂Br₂ groups, and the shortest contact between those is H–Br at 2.31 Å. Between atoms other than H it is C–N at 3.21 Å.", "The formation energy is relative to ferromagnetic fcc Ni, graphite, O₂ molecules, N₂ molecules, H₂ molecules and solid Br₂.", "The relaxed crystal is itself among the listed phases, and the Materials Project or the COD lists a sample in its space group.", "The band gap is indirect, from the zone-boundary point k = (0, 0.5, 0) to the zone-boundary point k = (0, 0, 0.5). The least direct gap lies at Γ. Here k is in the reciprocal axes of the conventional cell."]}, "run_times": {"relaxation_and_ground_state": ["The learned potential PET-OMat, first guess at the structure, which DFT may not use (54 atoms): 20 s on 4 vCPUs (Intel Xeon).", "r²SCAN+rVV10 single point, 4 runs (spin-polarised): from 10 s to 16 s (both of those: 54 atoms, 16 k-points) on 16 vCPUs, summing to 52 s.", "r²SCAN+rVV10 single point, 6 runs (light settings): from 19 s (54 atoms, 16 k-points, spin-polarised) to 62 s (108 atoms, 8 k-points, spin-polarised) on 4 vCPUs, summing to 3.3 min.", "r²SCAN+rVV10 relaxation, 4 runs (54 atoms, spin-polarised): from 18 s (12 k-points, 8 steps) to 65 s (16 k-points, 11 steps) on 16 vCPUs, summing to 2.3 min.", "r²SCAN+rVV10 relaxation (54 atoms, 72 k-points, spin-polarised, 2 steps): 4 s on one H100 GPU.", "r²SCAN+rVV10 single point with band energies (54 atoms, 72 k-points, bands at 95 k-points, spin-polarised): 82 s on 16 vCPUs (Intel Xeon).", "r²SCAN+rVV10 single point with band energies (54 atoms, 72 k-points, bands at 75 k-points, spin-polarised): 5 s on one H100 GPU.", "Together these used 87 vCPU-minutes and 9 s of an H100."]}}